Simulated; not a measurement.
{"formula": "Bi3O3S", "space_group": "R-3", "property": "Seebeck coefficient against doping and temperature", "of": {"carriers": "holes"}, "method": {"name": "Boltzmann equation at a constant relaxation time, on HSE06's bands with spin–orbit coupling, as our own script fitted them to its levels and r²SCAN's", "program": "The DFT code and BoltzTraP2 26.3.1", "known_error": "In our tests on five undoped semimetals at 300 K, it had the wrong sign in two, and missed the measured coefficients by 8 to 79 μV/K, while it gave another, Fe₂VAl, a false gap of about 1 eV. In later tests with the DFT code on ScAs and WSi₂, whose bands overlap by over 1 eV, it had the right signs, and missed their small coefficients by up to 7 μV/K. Our only test on a doped crystal whose bands overlap by over 0.1 eV in r²SCAN was Cu₃SbSe₄, which is really a semiconductor, and there it missed measured coefficients by up to 370 μV/K."}, "notes": ["BoltzTraP2 interpolated the bands from 639 k-points that symmetry leaves distinct, and misses further points near the edges by about 1 meV.", "Each mass is that of one parabolic band with as many holes and the same conductivity or Seebeck coefficient. Those are of the holes alone, and count the undoped crystal's own among them.", "The values without an axis are for grains of all orientations side by side.", "While one sign of carrier conducts, the coefficient depends on how the relaxation time changes with energy, and not on its length. The second set of values has scattering in proportion to the density of states, which in doped crystals missed measurements by more, nearly always falling short, and sometimes had the wrong sign. Among undoped semimetals it had the measured sign in CoSi, NbP, NbAs, TaAs and ScAs, but on r²SCAN's bands not in Fe₂VAl.", "Doping only moves the Fermi level in the static crystal's bands, which is crude at 10²¹ per cm³. Phonon drag and polarons are left out, and whether the crystal can be so doped or so heated isn't calculated."], "caution": "Some of these results are doubtful; see the notes after them.", "values": {"net_doping_per_cm3": [1e+18, 1e+19, 1e+20, 1e+21], "seebeck_coefficient_microvolt_per_K": {"300 K": [0, 0, 4, 20], "600 K": [-1, -1, 1, 19], "900 K": [1, 1, 2, 13]}, "seebeck_coefficient_with_scattering_by_density_of_states_microvolt_per_K": {"300 K": [-28, -27, -25, 24], "600 K": [-15, -15, -13, 14], "900 K": [-4, -4, -3, 13]}, "seebeck_coefficient_by_axis_microvolt_per_K": {"a": {"300 K": [-19, -19, -16, 3], "600 K": [-27, -27, -26, -7], "900 K": [-28, -28, -27, -17]}, "c": {"300 K": [56, 56, 58, 45], "600 K": [72, 72, 73, 62], "900 K": [78, 78, 78, 65]}}, "conductivity_over_relaxation_time_1e18_per_ohm_m_s": {"300 K": [47, 47, 47, 55], "600 K": [53, 53, 53, 57], "900 K": [57, 57, 57, 59]}, "conductivity_over_relaxation_time_by_axis_1e18_per_ohm_m_s": {"a": {"300 K": [52, 52, 51, 50], "600 K": [58, 58, 57, 53], "900 K": [62, 62, 61, 57]}, "c": {"300 K": [36, 36, 38, 65], "600 K": [42, 42, 44, 64], "900 K": [46, 46, 48, 63]}}, "undoped_seebeck_coefficient_microvolt_per_K": {"300 K": 0, "600 K": -1, "900 K": 1}, "undoped_seebeck_coefficient_with_scattering_by_density_of_states_microvolt_per_K": {"300 K": -28, "600 K": -15, "900 K": -4}, "undoped_seebeck_coefficient_by_axis_microvolt_per_K": {"a": {"300 K": -19, "600 K": -28, "900 K": -28}, "c": {"300 K": 56, "600 K": 72, "900 K": 78}}, "undoped_conductivity_over_relaxation_time_1e18_per_ohm_m_s": {"300 K": 47, "600 K": 53, "900 K": 57}, "undoped_conductivity_over_relaxation_time_by_axis_1e18_per_ohm_m_s": {"a": {"300 K": 52, "600 K": 58, "900 K": 62}, "c": {"300 K": 36, "600 K": 42, "900 K": 46}}, "undoped_carriers_of_each_sign_per_cm3": {"300 K": 4.6e+20, "600 K": 6.1e+20, "900 K": 7.9e+20}, "fermi_level_below_the_valence_band_top_eV": {"300 K": [0.5, 0.5, 0.5, 0.57], "600 K": [0.49, 0.49, 0.5, 0.57], "900 K": [0.49, 0.49, 0.49, 0.57]}, "conductivity_mass_in_electron_masses": {"300 K": [0.58, 0.58, 0.59, 0.68], "600 K": [0.66, 0.66, 0.67, 0.78], "900 K": [0.77, 0.77, 0.78, 0.91]}, "seebeck_mass_in_electron_masses": {"300 K": [1.6, 1.6, 1.7, 1.8], "600 K": [1.3, 1.3, 1.4, 1.4], "900 K": [1.2, 1.2, 1.2, 1.1]}, "highest_power_factor_over_relaxation_time_1e10_W_per_m_K2_s": {"300 K": 2.2, "600 K": 2.0, "900 K": 0.93}, "doping_at_that_power_factor_per_cm3": {"300 K": 1e+21, "600 K": 1e+21, "900 K": 1e+21}, "seebeck_coefficient_at_that_power_factor_microvolt_per_K": {"300 K": 20, "600 K": 19, "900 K": 13}, "overlap_of_these_bands_eV": 0.6}, "structure": {"cell": {"a": 6.926, "c": 20.397}, "sites": [["Bi", "18f", -0.0012, 0.3596, 0.0745], ["O", "18f", 0.0236, 0.7447, 0.7014], ["S", "6c", 0, 0, 0.1683]], "relaxed_in": "r²SCAN", "starting_structure": "a calculated one from the Alexandria database"}, "ground_state": {"method": "r²SCAN", "program": "dft", "energy_above_hull_meV_per_atom": 124, "magnetic_order": "none"}, "notes_on_the_results": {"notes": ["The bands are r²SCAN's, corrected by a fit to HSE06's own levels at 46 k-points. Near the edges the fit misses a point that is left out of it by about 10 meV, on average.", "The bands have an overlap of 0.60 eV, against an overlap of 0.52 eV in r²SCAN with spin–orbit coupling. A narrow gap or an overlap can change much with the method, and these results with it. HSE06 was made self-consistent on a thin k-mesh, which can widen a narrow gap by about 0.05 eV.", "Within 0.3 eV of their top, the valence bands have maxima at the zone-boundary point k = (0, 0, 1.5) (one valley). Here k is in the reciprocal axes of the conventional cell. Valleys with a barrier of under 15 meV between them count as one.", "If the real crystal has a gap, even HSE06 may leave it too narrow or closed, since the structure was relaxed without one, which can move the bonds that set it.", "The undoped crystal's own electrons and holes change the coefficient by 10 μV/K or more up to 10²¹ per cm³ at 300 K, up to 10²¹ at 600 K and up to 10²¹ at 900 K, and the second set's often at heavier doping and lower temperature too. Those values, of which some even have their sign reversed, hang on the overlap, and on giving electrons and holes the same relaxation time.", "The undoped values hang on the overlap, and the coefficient above all on the assumption that electrons and holes have the same relaxation time. At 900 K the two sets disagree even in its sign, so the bands alone don't settle it.", "The highest power factor is sought among the dopings of 10¹⁷ to 10²¹ per cm³ that give the coefficient the carriers' own sign, and leave the Fermi level within 0.5 eV of the overlap. At 300, 600 and 900 K it is still rising at one of those limits. At 300, 600 and 900 K its coefficient is under 100 μV/K in size, so the carriers' own conduction of heat would leave a poor thermoelectric."]}, "run_times": {"this_property": ["r²SCAN+SOC single point with band energies, 12 runs (14 atoms, 200 k-points): from 24 s (bands at 90 k-points) to 1.9 min (bands at 91 k-points) on 16 vCPUs, summing to 10 min.", "Gaussian-process model of a hybrid's correction to the bands, 4 runs: 1 to 2 s each on 4 vCPUs (AMD EPYC), summing to 7 s.", "HSE06+SOC single point with band energies, 3 runs (14 atoms, 16 k-points, light settings): from 2.1 min (bands at 12 k-points) to 3.2 min (bands at 18 k-points) on 16 vCPUs (Intel Xeon), summing to 7.7 min.", "BoltzTraP2, band interpolation and Boltzmann transport (14 atoms, 7 bands, 639 irreducible k-points): 27 s on 4 vCPUs (AMD EPYC).", "BoltzTraP2, band interpolation and search for valleys (14 atoms, 7 bands, 639 irreducible k-points): 17 s on 4 vCPUs (AMD EPYC).", "Together these used 4.9 vCPU-hours."]}}